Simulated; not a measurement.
{"material": "Pca2₁ HfO₂(210) on Fm-3m Al(111)", "what": "A dielectric film's permittivity, and the inverse capacitance of its ideal interface, calculated in r²SCAN+rVV10", "check_against_measurements": "The interface capacitance from this method failed its check against measurements, so it is only an ideal, abrupt interface's and shouldn't be taken for a real device's. On six measured capacitors it did worse than guessing, being about 60 m²/F too low for two of amorphous Al₂O₃, for which sapphire stood in, and from 7 too low to 9 too high for the others. The permittivities were far better than guessing, but also missed the bars that were set beforehand: the static one through a few crystals with soft modes, and the electronic one narrowly.", "cell": {"method": "Both lattices are from r²SCAN+rVV10 in VASP, and the electrode is strained to fit the film. This is the pair's smallest fit, whose faces needn't be those that would grow. The learned potential PET-MAD, with D3's dispersion, relaxed 32 placings and chose the endings and how the two lie. r²SCAN+rVV10 in our DFT code then relaxed the stack to 0.01 eV/Å, within any symmetry that it nearly had, and with the electrode's last 3 Å held where that potential left it. The DFT runs have no spin. It wasn't searched for unstable modes, and nothing tests whether the two would react.", "film": {"bulk_lattice_lengths_A": [5.223, 5.015, 5.037], "atoms": 120, "thickness_between_outer_atoms_A": 22.8, "plane_at_the_interface_before_relaxing": "2 O and 2 Hf"}, "electrode": {"bulk_lattice_lengths_A": [3.978, 3.978, 3.978], "atoms": 40, "thickness_between_outer_atoms_A": 9.8, "plane_at_the_interface_before_relaxing": "8 Al", "strain_in_the_plane": "+3.4% and +0.5%"}, "shortest_distance_across": "1.84 Å, from the electrode's Al to the film's O"}, "definitions": "The permittivity is along the film's normal. For a film of thickness t, 1/C per area is t/(ε ε₀) plus this one interface's inverse capacitance, and a capacitor's other interface adds its own. t counts from where the film would begin if all its atoms had the density of its middle, and each Å by which that plane is moved into the film adds 11.29/ε m²/F. A negative value only means that the film acts thinner than t. The added oxide thickness is the same quantity in Å of SiO₂. The electrode's imperfect screening is included. A small part of that, the Fermi level's rise within its bands, was worked out from its levels outside the program. Here t counts from 1.19 Å above the electrode's highest atom. Our DFT code's own output counts t from the input's dielectric_boundary, midway between the two sides, and lacks that small part, so it prints another value.", "with_relaxed_ions": {"method": "r²SCAN+rVV10, on 5×3 k-points with 0.15 eV of Gaussian smearing. A charged sheet over the film draws in 3×10¹² electrons per cm², and the values come from a straight line through the potential's change in the film. The ions relax in its field, at 0 K, with the film free along its normal and in shear but clamped in its plane. Constant forces cancel those that the first relaxation left.", "program": "Our DFT code (PAW, 500 eV)", "known_error": "The permittivity was a median of 4% from measurements at room temperature, on 39 crystals, but four of the five measured above 30 came out 18 to 110% too high. The inverse capacitance failed its check, and in trials on about 40 stacks a thicker film, a tighter relaxation or an electrode's finer k-mesh moved it by up to 0.8 m²/F, but for one that then fell into another structure.", "errors_from_the_lines_bend_and_any_leak_alone": {"permittivity": 0.2, "inverse_capacitance_m2_per_F": 0.07}, "static_permittivity": 19.7, "inverse_interface_capacitance_m2_per_F": -0.7, "added_oxide_thickness_A": -0.2}, "with_frozen_ions": {"method": "r²SCAN+rVV10, on 5×3 k-points with 0.15 eV of Gaussian smearing. A charged sheet over the film draws in 3×10¹² electrons per cm², and the values come from a straight line through the potential's change in the film. The ions are frozen.", "program": "Our DFT code (PAW, 500 eV)", "known_error": "The permittivity was 5% too high on average, against 36 measured crystals. This inverse capacitance wasn't compared with measurements. A k-mesh twice as fine moved it by up to 0.3 m²/F on ten electrodes. VASP repeated it within 0.5 on five of the six stacks that had a value in both codes.", "errors_from_the_lines_bend_and_any_leak_alone": {"permittivity": 0.003, "inverse_capacitance_m2_per_F": 0.02}, "electronic_permittivity": 4.7, "inverse_interface_capacitance_m2_per_F": 1.0, "added_oxide_thickness_A": 0.4}, "bulk_crystal": {"method": "The dielectric response of the film's bulk crystal in r²SCAN+rVV10, along the film's normal, at 0 K and in a fixed cell", "program": "our DFT code", "known_error": "Against measurements, the electronic value was 5% too high on average (41 crystals). The static one was a median of 5% off (43), but up to 60% too high where a mode is soft, and over three times too high in rutile.", "pressure_at_this_lattice_GPa": 0.8, "static_permittivity": 19.4, "electronic_permittivity": 4.71}, "structure": {"about": "As relaxed above. The first 120 atoms are the film's.", "cell_in_the_plane_A": [[5.037, 0.0], [0.0, 11.308]], "symbols": "O Hf Hf O O O O O O Hf Hf O O Hf Hf O O O O O O Hf Hf O O Hf Hf O O O O O O Hf Hf O O Hf Hf O O O O O O Hf Hf O O Hf Hf O O O O O O Hf Hf O O Hf Hf O O O O O O Hf Hf O O Hf Hf O O O O O O Hf Hf O O Hf Hf O O O O O O Hf Hf O O Hf Hf O O O O O O Hf Hf O O Hf Hf O O O O O O Hf Hf O Al Al Al Al Al Al Al Al Al Al Al Al Al Al Al Al Al Al Al Al Al Al Al Al Al Al Al Al Al Al Al Al Al Al Al Al Al Al Al Al", "positions_A": "0.89 8.80 39.90; 2.04 7.47 39.08; 0.12 1.76 39.26; 1.14 3.28 39.92; 1.34 0.17 39.13; 3.91 11.35 38.98; 0.90 5.85 38.94; 3.41 5.81 38.85; 3.42 2.50 38.54; 2.23 4.20 38.51; 0.12 9.87 38.40; 3.45 8.61 38.20; 0.89 2.02 37.44; 2.61 0.67 37.55; 4.81 6.11 37.25; 0.97 7.98 37.39; 1.13 4.51 36.81; 3.66 4.44 36.60; 1.32 10.49 36.71; 3.85 10.45 36.52; 3.16 6.88 36.21; 2.59 8.82 36.18; 4.96 2.96 35.86; 3.24 1.78 35.90; 0.61 6.32 35.19; 2.42 5.21 35.11; 0.02 10.67 34.84; 0.70 1.26 34.83; 1.26 8.96 34.57; 3.79 8.89 34.37; 1.21 3.67 34.32; 3.73 3.58 34.15; 3.22 11.28 33.91; 2.50 1.87 33.90; -0.01 7.38 33.60; 3.18 6.29 33.57; 0.70 10.72 32.82; 2.52 9.61 32.80; -0.02 3.79 32.50; 0.68 5.70 32.50; 1.25 2.09 32.21; 3.76 2.01 32.04; 1.25 8.11 32.03; 3.76 8.03 31.87; 3.20 4.43 31.58; 2.50 6.34 31.56; -0.01 0.52 31.27; 3.20 10.72 31.26; 0.68 3.86 30.49; 2.51 2.75 30.49; -0.01 8.25 30.19; 0.68 10.15 30.16; 1.24 6.55 29.89; 3.76 6.47 29.73; 1.25 1.25 29.70; 3.77 1.17 29.54; 3.20 8.87 29.27; 2.51 10.78 29.24; -0.02 4.96 28.94; 3.19 3.85 28.93; 0.68 8.31 28.17; 2.50 7.19 28.16; -0.01 1.38 27.86; 0.68 3.29 27.84; 1.25 10.99 27.56; 3.76 10.91 27.41; 1.24 5.69 27.38; 3.76 5.61 27.21; 3.20 2.01 26.94; 2.50 3.91 26.92; -0.01 9.41 26.62; 3.20 8.30 26.61; 0.68 1.45 25.85; 2.51 0.33 25.83; -0.01 5.82 25.54; 0.68 7.73 25.53; 1.24 4.13 25.25; 3.76 4.05 25.06; 1.24 10.14 25.07; 3.76 10.06 24.89; 3.21 6.46 24.60; 2.50 8.36 24.61; -0.01 2.54 24.30; 3.21 1.44 24.28; 0.70 5.89 23.54; 2.50 4.77 23.50; -0.01 10.28 23.21; 0.71 0.86 23.21; 1.23 8.60 22.94; 3.75 8.50 22.77; 1.24 3.27 22.75; 3.76 3.16 22.51; 3.24 10.92 22.25; 2.49 1.49 22.25; 4.99 6.96 22.01; 3.20 5.82 21.93; 0.74 10.40 21.20; 2.48 9.22 21.22; 0.02 3.39 20.87; 0.69 5.27 20.91; 1.27 1.76 20.61; 3.79 1.63 20.29; 1.19 7.72 20.51; 3.69 7.65 20.31; 3.43 4.12 19.71; 2.41 5.98 19.89; 0.02 0.12 19.59; 3.35 10.16 19.60; 0.90 3.55 18.84; 2.58 2.35 18.73; 4.85 7.89 18.66; 0.83 9.65 18.62; 1.04 6.34 18.33; 3.57 6.26 18.20; 1.39 0.79 18.27; 3.85 0.63 17.69; 3.68 8.80 17.21; 2.46 10.38 17.71; 4.80 4.79 17.73; 3.46 3.31 17.16; 0.34 0.41 6.00; 3.70 0.42 8.29; 4.56 1.82 10.57; 0.39 0.41 12.87; 4.05 0.55 15.76; 0.34 3.24 6.00; 3.70 3.24 8.29; 4.55 4.65 10.58; 0.33 3.24 12.86; 3.66 3.25 15.32; 2.86 1.82 6.00; 1.19 1.83 8.29; 2.03 3.23 10.59; 2.94 1.80 12.92; 1.22 1.88 15.05; 0.34 6.06 6.00; 3.70 6.07 8.29; 4.56 7.49 10.57; 0.37 6.06 12.84; 3.73 6.09 15.05; 2.86 4.65 6.00; 1.19 4.66 8.29; 2.04 6.07 10.58; 2.88 4.61 12.87; 1.14 4.67 15.10; 0.34 8.89 6.00; 3.70 8.90 8.29; 4.56 10.31 10.56; 0.35 8.90 12.87; 3.80 8.89 15.38; 2.86 7.48 6.00; 1.19 7.48 8.29; 2.03 8.91 10.60; 2.90 7.52 12.85; 1.21 7.47 15.07; 2.86 10.30 6.00; 1.19 10.31 8.29; 2.05 0.41 10.61; 2.96 10.32 12.92; 1.28 10.31 15.05"}, "run_times": ["structure search with the learned potential PET-MAD and D3 (160 atoms): 272 s on 16 vCPUs (Intel Xeon).", "r²SCAN+rVV10 relaxation of the stack in our DFT code (160 atoms): 749 s on 32 vCPUs (AMD EPYC).", "r²SCAN+rVV10 gating of the stack with frozen ions in our DFT code (160 atoms): 838 s on 32 vCPUs (AMD EPYC).", "r²SCAN+rVV10 gating of the stack with relaxed ions in our DFT code (160 atoms): 3,888 s on 60 vCPUs (Intel Xeon).", "r²SCAN+rVV10 dielectric response of the bulk crystal in our DFT code (12 atoms): 57 s on 16 vCPUs (AMD EPYC)."]}